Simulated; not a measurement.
{"title": "Bi dissolved in orthorhombic MoN", "series": ["Bi in conducting nitrides, on a metal's site", "Bi in conducting nitrides, on a non-metal's site", "Guests in orthorhombic MoN, on the Mo site", "Guests in orthorhombic MoN, on the N site"], "method": "Plane-wave PAW DFT in our DFT code, in a neutral periodic cell of the ideal crystal, of fixed size, at 0 K, with no zero-point energy or spin–orbit coupling. The learned potential PET-OMat-S 1.0 proposed starting structures, and gives none of the values. r²SCAN relaxed them with quicker settings: a 2×2×2 k-mesh, a smearing of 0.2 eV, coarser grids, larger cores for a host's late metals, and plane waves that fade out around 390 eV. r²SCAN's energies are single points at those structures, on a 7×7×6 mesh (interpolated from a coarser one) with that cutoff at 510 eV and a search for lower electronic and magnetic states, and are extrapolated from a smearing of 0.1 eV to none. PBEsol, RPBE and optB86b-vdW gave single points on the coarse mesh, with spin only where r²SCAN has moments and with those structures stretched to each one's own lattice, and take r²SCAN's correction for the mesh.", "definitions": "A solution energy is that of putting one guest atom in the crystal, and is positive where that costs energy. The guest comes from rhombohedral Bi. A removed host atom goes to a reservoir at either of two limits. Each is where the host meets that pure element (body-centred cubic Mo; N₂ gas) or, if that comes first, where the other element's vacancies cost nothing. Each method has its own limits, which are named as in r²SCAN. These are outer bounds, which ignore antisites, the host's other compounds and any that the guest would form. A relaxation volume is by how much the defect would swell the crystal at a fixed shape (which the bulk modulus also assumes), from the cell's pressure. The strain energy is roughly what that swelling would take off the solution energy, and hasn't been taken off. A route's highest saddle includes the making of any vacancy, and so is its activation energy in equilibrium, along its easiest direction. Routes and sites that aren't listed aren't compared, and may be lower.", "known_errors": "These solution energies haven't been checked against measurements. In compounds, activation energies were on average 51% off the measured ones, and 9 of 10 were too high. That misses our mark for the values. In tests, a final mesh 1.6 times as dense moved 9 solution energies by 0.03 eV on average (0.9% of their size, and 0.06 eV at most). Cells of twice the size moved 15 solution energies by 0.05 eV on average (1.4% of their size, and 0.19 eV at most). VASP in our DFT code's place moved 9 solution energies by 0.01 eV on average (0.3% of their size, and 0.03 eV at most).", "doubts": ["Some of these results are doubtful; see the notes after them."], "host": {"name": "orthorhombic MoN", "structure": "MnP type, a distortion of the NiAs stacking, as a model of the hexagonal δ phase, which is unstable at 0 K in r²SCAN", "space_group": "Pnma (62)", "r²SCAN lattice constants, Å": [5.619, 2.854, 5.016], "r²SCAN bulk modulus, GPa": 355, "supercell": "96 sites, at least 10.24 Å from their images", "formation energy, eV per atom": {"r²SCAN": -0.51, "PBEsol": -0.61, "RPBE": -0.22, "optB86b-vdW": -0.59}, "r²SCAN mean Bader charges, e": {"Mo": 1.48, "N": -1.48}, "r²SCAN chemical potentials, in eV from the pure elements'": {"Mo-rich": {"Mo": 0.0, "N": -1.03}, "N-rich": {"Mo": -1.03, "N": 0.0}}}, "sites": {"on the Mo site": {"solution energy, eV": {"against pure Mo": {"r²SCAN": 6.32, "PBEsol": 5.95, "RPBE": 5.71, "optB86b-vdW": 5.9}, "Mo-rich": {"r²SCAN": 6.32, "PBEsol": 5.95, "RPBE": 5.71, "optB86b-vdW": 5.9}, "N-rich": {"r²SCAN": 5.29, "PBEsol": 4.88, "RPBE": 5.27, "optB86b-vdW": 4.83}}, "agreement": "r²SCAN, PBEsol, RPBE and optB86b-vdW put its value against pure Mo from 5.71 to 6.32 eV, a spread of 10% of r²SCAN's value.", "in r²SCAN": {"guest's nearest atoms' distances, Å": {"N": [2.35, 2.36, 2.37, 2.37, 2.4, 2.44], "Mo": [2.83, 2.84, 2.86, 2.9, 2.95, 2.98]}, "guest's Bader charge, e": 1.34, "guest's Bader volume, Å³": 14.7, "guest's moment, μB": 0.0, "relaxation volume, Å³": 11.7, "those distances in the perfect crystal, Å": {"N": [2.15, 2.18, 2.18, 2.18, 2.18, 2.22], "Mo": [2.65, 2.65]}, "guest's distance from the site, Å": 0.04, "largest move of a host atom, Å": 0.25, "strain energy of the fixed cell, eV": 0.16, "atoms around the guest (x y z from it, Å)": "N 1.46 -1.50 -1.07; N -1.59 1.55 0.81; N -1.66 -1.51 0.78; N 1.51 1.52 -1.02; N 1.76 0.00 1.63; N -1.43 0.03 -1.98; Mo 0.05 -1.52 2.38; Mo 0.05 1.55 2.37; Mo -2.85 0.07 -0.30; Mo 2.88 -0.05 -0.30; Mo 0.06 -2.95 -0.03; Mo 0.04 2.98 -0.02; Mo 0.07 -1.48 -2.83; Mo 0.06 1.53 -2.80; N -1.26 0.02 3.24"}}, "on the N site": {"solution energy, eV": {"against pure N": {"r²SCAN": 11.29, "PBEsol": 10.88, "RPBE": 10.02, "optB86b-vdW": 10.8}, "Mo-rich": {"r²SCAN": 10.26, "PBEsol": 9.67, "RPBE": 9.58, "optB86b-vdW": 9.62}, "N-rich": {"r²SCAN": 11.29, "PBEsol": 10.74, "RPBE": 10.02, "optB86b-vdW": 10.69}}, "agreement": "r²SCAN, PBEsol, RPBE and optB86b-vdW put its value against pure N from 10.02 to 11.29 eV, a spread of 11% of r²SCAN's value.", "in r²SCAN": {"guest's nearest atoms' distances, Å": {"Mo": [2.48, 2.49, 2.49, 2.52, 2.53, 2.53], "N": [2.88, 2.89, 2.89, 2.92, 2.98, 2.99, 3.07, 3.14]}, "guest's Bader charge, e": -0.3, "guest's Bader volume, Å³": 17.7, "guest's moment, μB": 0.0, "relaxation volume, Å³": 22.9, "those distances in the perfect crystal, Å": {"Mo": [2.15, 2.18, 2.18, 2.18, 2.18, 2.22]}, "guest's distance from the site, Å": 0.07, "largest move of a host atom, Å": 0.41, "strain energy of the fixed cell, eV": 0.6, "atoms around the guest (x y z from it, Å)": "Mo -1.39 1.69 -1.18; Mo -1.37 -1.72 -1.16; Mo -1.37 -0.01 2.08; Mo 1.70 -0.11 1.85; Mo 1.66 1.68 -0.90; Mo 1.67 -1.69 -0.87; N 0.04 2.88 -0.04; N 0.04 -2.89 -0.03; N 0.20 1.40 2.52; N 0.16 -1.44 2.54; N 0.18 1.46 -2.59; N 0.19 -1.50 -2.58; N -2.59 1.45 0.79; N -2.64 -1.46 0.84; N -2.74 -0.02 -1.78; N 2.84 -0.02 -1.76; N 3.02 1.40 0.80; N 3.07 -1.44 0.78"}}}, "compared": {"Mo-rich": {"lowest of these sites": {"r²SCAN": "Mo site", "PBEsol": "Mo site", "RPBE": "Mo site", "optB86b-vdW": "Mo site"}, "each route's highest saddle over the guest on its lowest site, or in a pair with a vacancy where that lies lower, eV": {"by Mo vacancies": {"r²SCAN": 3.09, "PBEsol": 3.38, "RPBE": 3.07, "optB86b-vdW": 3.24}}, "such a pair's depth under the lowest site, with its vacancy paid for and with no clusters, eV": {"on Mo sites": {"r²SCAN": 0.45, "PBEsol": 0.12, "RPBE": 0.72, "optB86b-vdW": 0.16}}}, "N-rich": {"lowest of these sites": {"r²SCAN": "Mo site", "PBEsol": "Mo site", "RPBE": "Mo site", "optB86b-vdW": "Mo site"}, "each route's highest saddle over the guest on its lowest site, or in a pair with a vacancy where that lies lower, eV": {"by Mo vacancies": {"r²SCAN": 3.09, "PBEsol": 3.38, "RPBE": 3.07, "optB86b-vdW": 3.24}}, "such a pair's depth under the lowest site, with its vacancy paid for and with no clusters, eV": {"on Mo sites": {"r²SCAN": 1.48, "PBEsol": 1.19, "RPBE": 1.16, "optB86b-vdW": 1.23}}}}, "notes_on_the_results": {"doubts": ["With the quicker settings the perfect supercell distorts by itself, and gains 0.07 eV. Its defects may distort it differently, so their energies are uncertain by about that much.", "The route by Mo vacancies has doubts, which its own record lists."]}, "run_times": ["r²SCAN relaxation of the perfect supercell, in our DFT code (96 atoms): 48 s on 16 vCPUs (AMD EPYC).", "r²SCAN single points at the full cutoff, on the fine mesh with a search for lower electronic states, and on the coarse mesh, in our DFT code (96 atoms): 607 s on 16 vCPUs (AMD EPYC).", "single points in PBEsol, RPBE, optB86b-vdW, in our DFT code (96 atoms): 63 s on 8 vCPUs (AMD EPYC).", "relaxations of a reference crystal or molecule in each functional, in our DFT code, 8 runs (1 to 8 atoms): 6 to 66 s each on 8 vCPUs (AMD EPYC).", "a search for single sites' forms with the learned potential PET-OMat-S 1.0, which only proposes structures, 2 runs (96 atoms): 77 to 89 s each on 4 vCPUs (AMD EPYC).", "r²SCAN relaxations of one site, in our DFT code, 2 runs (96 atoms): 115 to 122 s each on 8 vCPUs (AMD EPYC 9755).", "r²SCAN single points at the full cutoff, on the fine mesh with a search for lower electronic states, and on the coarse mesh, in our DFT code, 2 runs (96 atoms): 32 to 40 s each on one H100.", "single points in PBEsol, RPBE, optB86b-vdW, in our DFT code, 2 runs (96 atoms): 9 s each on one H100."]}